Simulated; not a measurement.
{"formula": "K3AuGe4", "space_group": "Pmmn", "property": "refractive index and optical absorption", "method": {"name": "r²SCAN by independent particles, moved to HSE06's gap, without excitons, local fields, phonons or spin–orbit coupling", "program": "dft", "known_error": "In our tests on 54 crystals with direct gaps over 1.2 eV, it missed the refractive index measured below the gap by 3% on average, while Abbe numbers were about a quarter too high, and absorption near the edge was often only half the measured."}, "notes": ["If p, d or f levels of Au form a band edge, spin–orbit coupling mixes them, which can brighten a weak or forbidden transition, though not one that parity forbids, and can shrink the spread between polarisations.", "The onsets share the error of HSE06's gap. In our tests on 150 semiconductors to which it gave 1 to 4 eV, HSE06 missed the measured gap by 0.3 eV on average, and was up to about 1 eV too narrow in ionic ones.", "Coordinates of k are in the reciprocal axes of the conventional cell.", "The remaining notes are on the crystal's structure and ground state.", "In an intermetallic compound, boride, carbide or silicide of a transition metal, the gap in r²SCAN can be too wide as well as too narrow."], "caution": "Some of these results are doubtful; see the notes after them.", "values": {"refractive_index_at_long_wavelengths": 3.09, "electronic_permittivity": 9.77, "refractive_index_at_589_nm": 3.7, "refractive_index_at_589_nm_by_polarisation": {"along a": 3.84, "along b": 3.26, "along c": 4.0}, "birefringence_at_long_wavelengths": 1.093, "birefringence_at_589_nm": 0.734, "abbe_number": null, "onset_of_direct_absorption_at_1_per_μm_eV": 1.53, "onset_above_band_gap_eV": 0.33, "onset_of_direct_absorption_at_10_per_μm_eV": 1.62, "direct_absorption_at_589_nm_per_μm": 30, "efficiency_of_an_ideal_solar_cell_0.5_μm_thick_by_direct_absorption_percent": 23.7}, "structure": {"origin_choice": 2, "cell": {"a": 6.688, "b": 11.918, "c": 6.104}, "sites": [["K", "2a", 0.25, 0.25, 0.0761], ["K", "4e", 0.25, 0.0139, 0.6678], ["Au", "2b", 0.25, 0.75, 0.812], ["Ge", "4e", 0.25, 0.6346, 0.1744], ["Ge", "4f", 0.5462, 0.25, 0.5557]], "relaxed_in": "r²SCAN", "starting_structure": "a measured one from the Crystallography Open Database"}, "ground_state": {"method": "r²SCAN", "program": "dft", "energy_above_hull_meV_per_atom": 0, "magnetic_order": "none"}, "notes_on_the_results": {"notes": ["Every transition is moved up by 0.24 eV, which makes the least direct gap 1.32 eV, as in HSE06. The band gap in HSE06 is 1.20 eV, and without phonons nothing is absorbed between the two.", "The transition across r²SCAN's least direct gap, at a point near k = (0, 0, 0.06), is forbidden or nearly so: its Kane energy 2|p|²/m is under 0.01 eV. The first transition at that point whose mean Kane energy is 1 eV or more lies 0.25 eV higher.", "Some polarisation reaches 1 per μm at 1.51 eV, and at 1.61 eV all of them do, a spread of 0.10 eV. By axis, it is first reached at 1.61 eV along a, 1.57 eV along b and 1.51 eV along c.", "Up to 8 eV, the mean ε₂, smoothed, has peaks of 9.8 at 2.1 eV and 16 at 3.4 eV.", "Light of 589 nm lies above the direct gap, so the index there is the real part of a complex one, which we haven't tested and which can change fast with the wavelength. The mean index doesn't rise from 656 nm to 486, where it is 3.74 and 2.97, so it has no Abbe number.", "The mean indices, the absorption, its onsets and the efficiency are from n and k averaged over the three principal polarisations, whose permittivities are the eigenvalues of the complex tensor. The electronic permittivity is the mean of those eigenvalues in the static limit, and so needn't be the mean index squared. At 589 nm the three polarisations have indices of 3.26, 3.84 and 4.00, and coefficients 4πk/λ of 4.3, 10 and 74 per μm. Where the polarisations differ much, a real film or powder can be far from their mean, depending on its grains' size and orientation.", "Sunlight (AM1.5G) offers 39.8 mA/cm² above the band gap of 1.20 eV, of which a film 500 nm thick on a mirror, with no reflection at its front, absorbs 28.6 by direct transitions. With only the radiative loss of a perfect absorber with that gap, a film's efficiency would be 23.7%.", "Spin–orbit coupling, which is left out, narrows the least direct gap by 0.06 eV, and may move the onsets by as much."]}, "run_times": {"this_property": ["HSE06 single point with band energies (16 atoms, 32 k-points, bands at 3 k-points): 43 s on 32 vCPUs (AMD EPYC).", "r²SCAN single point with independent-particle optics, 2 runs (16 atoms, 36 k-points): 31 s (1 k-point for the optics, 26 empty bands) and 10 min (85 empty bands) on 4 vCPUs (AMD EPYC).", "Together these used 65 vCPU-minutes."]}}